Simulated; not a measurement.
{"formula": "SrCa3Rh", "space_group": "Pm", "property": "plasma frequency and Fermi velocity", "method": {"name": "r²SCAN", "program": "The DFT code and BoltzTraP2 26.3.1", "known_error": "In our tests on 28 metals, its plasma frequencies missed the measured ones by 13% in the median and were mostly too high, most of all in the magnets Fe and FeSn, at 1.7 and 2.6 times the measured."}, "notes": ["BoltzTraP2 interpolated the bands from 456 irreducible k-points. The sums over the Fermi surface are at 300 K, without spin–orbit coupling. The plasma frequency is Drude's, unscreened. All electrons are taken to have one mean free path λ, which isn't calculated. Correlations that make electrons heavier are left out.", "These are the figures of the magnetic order that is given, and can change much with that order."], "caution": "The crystal's structure or ground state is in some doubt; see the notes after the results.", "structure": {"cell": {"a": 9.066, "b": 4.081, "c": 9.691, "beta": 101.43}, "sites": [["Sr", "1a", 0, 0, 0], ["Sr", "1b", 0.4236, 0.5, 0.1418], ["Ca", "1a", 0.2104, 0, 0.4108], ["Ca", "1a", 0.3526, 0, 0.7873], ["Ca", "1a", 0.5996, 0, 0.5195], ["Ca", "1b", 0.0165, 0.5, 0.6409], ["Ca", "1b", 0.662, 0.5, 0.8518], ["Ca", "1b", 0.8122, 0.5, 0.2464], ["Rh", "1a", 0.6539, 0, 0.0572], ["Rh", "1b", 0.3825, 0.5, 0.5869]], "relaxed_in": "r²SCAN", "starting_structure": "a calculated one from the Alexandria database"}, "values": {"plasma_frequency_eV": 2.24, "rms_fermi_velocity_1e5_m_per_s": 3.42, "resistivity_times_mean_free_path_1e-16_ohm_m2": 37.4, "lowest_plasma_frequency_eV": 1.97, "highest_plasma_frequency_eV": 2.5, "resistivity_times_mean_free_path_along_best_axis_1e-16_ohm_m2": 32.8, "resistivity_times_mean_free_path_along_worst_axis_1e-16_ohm_m2": 46.4, "spin_polarisation_of_current_percent": -16}, "ground_state": {"method": "r²SCAN", "program": "dft", "energy_above_hull_meV_per_atom": 43, "magnetic_order": "ferromagnetic", "kind_of_order_is_decided_in_this_method": false}, "notes_on_the_results": {"notes": ["The plasma frequency is 2.50 eV at 20° from [10−1], 2.20 along b and 1.97 at 16° from [101], with a root mean square of 2.24.", "The resistivity times λ is 32.8 × 10⁻¹⁶ Ω m² at 18° from a, 35.4 along b and 46.4 at 18° from the normal to the ab plane, with a harmonic mean of 37.4.", "The mean plasma frequency is 1.45 eV for the majority spin and 1.71 eV for the minority spin, which add in squares. In these sums the two spins have 0.31 and 0.26 states per eV and atom, with root-mean-square velocities of 3.01 and 3.85 × 10⁵ m/s. With one relaxation time, the current's spin polarisation is 16%, in favour of the minority spin.", "The remaining notes are on the crystal's structure and ground state.", "The magnetic order is undecided, since no order with opposed spins was tried. DFT often gives a metal weak moments that the real one lacks, so this one's may not be real."]}, "run_times": {"this_property": ["r²SCAN single point with band energies, 5 runs (10 atoms, 240 k-points, spin-polarised): from 2.7 min (bands at 174 k-points) to 4.8 min (bands at 320 k-points) on 16 vCPUs (Intel Xeon), summing to 17 min.", "BoltzTraP2, band interpolation and Boltzmann transport, 3 runs (10 atoms): from 3 s (12 bands, 64 irreducible k-points) to 4 s (14 bands, 456 irreducible k-points) on 4 vCPUs (AMD EPYC), summing to 11 s.", "Together these used 4.6 vCPU-hours."]}}